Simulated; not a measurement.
{"material": "amorphous As₂₇Si₁₀Ge₉Se₅₄", "nominal_atomic_percent": {"As": 27.0, "Ge": 9.0, "Se": 54.0, "Si": 10.0}, "how_its_cells_were_made": "A learned potential (a NEP) cooled 6 melts of about 100 atoms (starting temperature 1200 K) at 0.7 K/ps, under 0.3 GPa, and another, PET-MAD, annealed them. VASP, in r²SCAN+rVV10 without spin, then relaxed each glass's atoms and volume at 0 K. The melts were cooled under a load, which was chosen to bring six trial glasses near their measured densities. So fast a quench leaves more disorder than a real glass has, and the composition may really crystallise or unmix.", "cells": 6, "density": {"method": "The volume that VASP's r²SCAN+rVV10 gave after the learned potential's quench.", "known_error": "It was about 4% under the measured density in 32 chalcogenide glasses and films.", "g_per_cm3": 4.05}, "thermal_conductivity": {"method": "Calculated by the harmonic theory of Allen and Feldman, in r²SCAN+rVV10 without spin, by our plane-wave PAW DFT code. That relaxed each cell's atoms again at its volume, to 0.003 eV/Å, and found its force constants by perturbation theory, at 300 eV and Γ. They were interpolated to 4×4×4 wavevectors, with the long-ranged forces of the Born charges. A mode's diffusivity sums its couplings to the others by the heat flux, and we gave that sum's delta function a Gaussian's standard deviation of 0.44 to 0.46 meV, which is four spacings of the lower half of the modes. The modes have Bose–Einstein statistics, and the structure is frozen at every temperature. Anharmonicity, the long free paths of sound waves, any electrons' heat and a film's interfaces are left out.", "known_error": "It usually reads low, and it failed its check on changes. For about 35 chalcogenide glasses and films at room temperature, it gave a median of about 0.75 of the measured value, and 0.6 to 1.15 for eight in ten. Most bulk selenides read about 0.7, as did Ge₂Sb₂Te₅, the best-measured film, while one laboratory's films and two Te-rich glasses mostly read high. It followed the changes among bulk Ge–Ga–Se glasses, but among like tellurides it did worse than assuming none. Other temperatures are unchecked, and many such glasses soften or crystallise below 600 K.", "numerical_tests": "In tests on about ten chalcogenide cells, another k-point moved the value at 300 K by up to 4%, and the recommended 500 eV by about 1% at most. Leaving out the Born charges' forces lowered it by 2 to 6%. VASP's force constants, with our own sum, gave 7% more in one cell. Twice the atoms moved GeSe₂'s by −1 ± 3%.", "cautions": ["Some of these results are doubtful; see the notes after them."], "at_300_k_w_per_m_k": 0.141, "its_standard_error_over_the_cells": 0.003, "by_cell_at_300_k_w_per_m_k": {"1": 0.156, "2": 0.14, "3": 0.133, "4": 0.14, "5": 0.133, "6": 0.142}, "thermal_diffusivity_at_300_k_mm2_per_s": 0.109, "by_temperature_w_per_m_k": {"100 K": 0.126, "150 K": 0.134, "200 K": 0.138, "250 K": 0.14, "300 K": 0.141, "400 K": 0.142, "500 K": 0.143, "600 K": 0.143}, "notes_on_the_results": {"cautions": ["In cell 2, some interpolated modes away from Γ are imaginary, and are left out."]}}, "minimum_thermal_conductivity": {"method": "Cahill and Pohl's formula, for comparison, with the speeds of sound from Voigt's averages of VASP's r²SCAN+rVV10 elastic constants. For those a learned potential proposed how the ions follow a strain.", "known_error": "It reads high. For about 35 chalcogenides, the value at 300 K was a median 1.3 times the measured one, and 1.1 to 2.1 for eight in ten. Such cells' Young's moduli average about 14% under the measured ones, so the speeds are probably a little low.", "longitudinal_and_transverse_speeds_km_per_s": [2.27, 1.23], "at_300_k_w_per_m_k": 0.27, "at_high_temperature_w_per_m_k": 0.28}, "thermodynamics": {"method": "Our harmonic sums over the same r²SCAN+rVV10 modes of our DFT code, at constant volume.", "known_error": "They weren't checked against measurements. They leave out anharmonicity, expansion, the glass transition and the configurational entropy.", "heat_capacity_j_per_g_k": {"100 K": 0.221, "150 K": 0.269, "200 K": 0.296, "250 K": 0.311, "300 K": 0.32, "400 K": 0.331, "500 K": 0.336, "600 K": 0.338}, "vibrational_entropy_at_300_k_j_per_k_and_mole_of_atoms": 38.2, "zero_point_energy_mev_per_atom": 31.4}, "vibrations": {"method": "Our sums over the same harmonic r²SCAN+rVV10 modes and Allen–Feldman diffusivities of our DFT code, with the cells pooled. A participation ratio is 1 where all atoms share a mode's energy equally.", "known_error": "They weren't checked against measurements. In four cells of various glasses, VASP's wavenumbers agreed within about 5 cm⁻¹ (root mean square). So small a cell describes the lowest band poorly, and overstates a localised mode's participation ratio.", "columns": ["per cent of the modes", "their mean diffusivity in mm²/s", "per cent of the conductivity at 300 K", "their mean participation ratio at Γ", "per cent of the infrared intensity at Γ, by the Born charges of every cell"], "by_wavenumber_per_cm": {"0 to 50": [14.2, 0.31, 43.5, 0.42, 0.7], "50 to 100": [22.9, 0.162, 36.4, 0.43, 2.9], "100 to 150": [16.3, 0.078, 12.2, 0.34, 3.5], "150 to 200": [6.7, 0.017, 1.1, 0.11, 6.3], "200 to 250": [17.1, 0.022, 3.3, 0.14, 20.5], "250 to 300": [11.6, 0.021, 2.1, 0.11, 14.3], "300 to 350": [1.8, 0.005, 0.1, 0.04, 3.3], "350 to 400": [2.2, 0.028, 0.5, 0.04, 18.8], "400 to 450": [4.7, 0.022, 0.7, 0.04, 22.6], "450 to 500": [2.3, 0.008, 0.1, 0.04, 6.8], "500 to 550": [0.1, 0.001, 0.0, 0.02, 0.3]}}, "dielectric_response": {"method": "Perturbation theory in r²SCAN+rVV10 by our DFT code, on one shifted k-point, with the ions' part from the harmonic modes at Γ. One soft mode can dominate that part in a cell, so these are medians over every cell.", "known_error": "These weren't checked against measurements, and defect levels in a quenched cell's gap can inflate them. In 99 chalcogenide cells the electronic constant was a median 6% above that of a method in VASP, and the static one 9%.", "electronic_dielectric_constant": 6.78, "static_dielectric_constant": 9.26, "mean_born_charges_e": {"As": 0.8, "Ge": 2.18, "Se": -1.2, "Si": 2.39}}, "run_times": ["r²SCAN+rVV10 relaxation, perturbation theory with a field and Allen–Feldman sums in our DFT code, 6 runs (98 to 102 atoms): 894 to 1,258 s each on 16 vCPUs (AMD EPYC)."]}